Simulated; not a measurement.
{"material": "BaZnSn", "space_group": "P6_3/mmc (194)", "method": "Plane-wave PAW DFT in our DFT code, on a perfect, fully ordered crystal, which may really be disordered, or stable only at another pressure or temperature. The main method, r²SCAN, relaxed it at 0 K within its space group, and searched its primitive cell for a lower electronic or magnetic state. Its Fermi surface is in r²SCAN, PBEsol, LAK (the meta-GGA of Lebeda, Aschebrock and Kümmel), HSE06 and r²SCAN with spin–orbit coupling, all from that structure and any moments, with no further search. Spin–orbit coupling is left out unless it's named. The interpolated bands were cut into sheets at a row of energies, for a thermal mean at 295 K, and Chambers's formula was summed over the electrons' semiclassical orbits on them, without magnetic breakdown. Except in any section on phonons, the scattering isn't calculated. Every state is assumed to have either the same mean free path λ or the same relaxation time, whose size then cancels from the weak-field Hall coefficient.", "definitions": "The Hall tensor R is that of E = (R B) × J, and is negative for electrons. Its mean is a third of its trace. The Hall density is 1/|eR|, from that mean, and counts the carriers only for a single round pocket. ρλ is the resistivity times an equal path, and its mean is that of the mean conductivity. The Hall mobility is the size of the mean R over the mean resistivity, so in an anisotropic metal it mixes directions. It's left out where the anisotropy is extreme, or puts it above the mobility for every choice of axes. The ballistic conductance is per area of the named plane. x lies along a, y in the plane of a and b, and z at right angles to both.", "tests": "Our tests, as shares of a Hall tensor's largest component (or of 0.5e-10 m³/C, if that is more), for assumed scattering: in the main method, finer meshes and sheets moved about 4,000 metals' tensors at 0 K by a median 0.3%, about one in 100 by over 10%, and the worst by 56%. Our own sum over the triangles stands in for the orbits where the usual sheets failed, where ρλ differs over tenfold between directions, or where the tensors at 0 and 295 K lie very far apart. In PBEsol, VASP with BoltzTraP2 repeated 131 cells of up to 8 atoms within a median 2.5% for equal paths and 5% for equal times, though a tenth were over about 20% off, and the worst 73%. The finer settings moved the mean transverse magnetoresistance at 100 T nm by a median 0.3% of itself and up to 20%, where it's over 0.001%. HSE06's k-mesh is twice as coarse as the others', and neither it nor the phonons' meshes were tested.", "lab_check": "Our Hall coefficients missed their lab check, which was fixed beforehand for equal paths. In 15 nonmagnetic compounds at room temperature, two of them silicides and none an aluminide, the main method's differed from the measured ones by a median 59%, with one sign wrong, and 5 of 14 elements' signs were wrong too. For equal times the compounds' differed by 57%, with no sign wrong. With the phonons' own scattering they differed by 39%, with no sign wrong, in the 14 that gave a value. Most of the measurements are of films or were read off figures, and three doubtful ones were left out. Other studies of three of our worst misses, which we looked for only afterwards, differ from those used by up to tenfold and lie nearer to ours, so these figures may overstate our errors up to twofold.", "series": ["Crystals in P6_3/mmc with 2 Sn, 2 Zn and 2 X in the primitive cell: Hall coefficients", "Crystals in P6_3/mmc with 2 Ba, 2 Zn and 2 X in the primitive cell: Hall coefficients"], "doubts": ["Some of these results are doubtful; see the notes after them."], "with_the_phonons'_scattering": "Its phonons weren't calculated, so its stability is unchecked too.", "Hall_coefficient_at_295_K_for_assumed_scattering_1e-10_m3_C": {"r²SCAN": {"equal_mean_free_paths": {"field along a": -39.6, "field along c": 16.6, "mean": -20.8}, "equal_relaxation_times": {"field along a": 28.0, "field along c": 164.0, "mean": 73.2}}, "PBEsol": {"equal_mean_free_paths": {"field along a": -26.1, "field along c": 9.27, "mean": -14.3}, "equal_relaxation_times": {"field along a": 11.0, "field along c": 104.0, "mean": 42.0}}, "LAK": {"equal_mean_free_paths": {"field along a": -43.2, "field along c": 17.2, "mean": -23.0}, "equal_relaxation_times": {"field along a": 37.7, "field along c": 172.0, "mean": 82.6}}, "HSE06": {"equal_mean_free_paths": {"field along a": -59.9, "field along c": 23.1, "mean": -32.2}, "equal_relaxation_times": {"field along a": 78.0, "field along c": 271.0, "mean": 142.0}}, "r²SCAN with spin–orbit coupling": {"equal_mean_free_paths": {"field along a": -44.1, "field along c": 13.7, "mean": -24.8}, "equal_relaxation_times": {"field along a": 23.4, "field along c": 121.0, "mean": 55.9}}}, "its_mean_for_equal_paths": {"sign": "All 5 methods with a value have it negative, though they share that assumption.", "range_across_methods_1e-10_m3_C": 17.9, "as_percent_of_their_mean_size": 78.0, "equal_times_give_the_opposite_sign_in": ["r²SCAN", "PBEsol", "LAK", "HSE06", "r²SCAN with spin–orbit coupling"]}, "by_band_in_r²SCAN_for_equal_paths": {"about": "The bands near the Fermi level, upwards in energy, but for those with next to no part. Two that a screw axis sticks together on a face of the zone count as one.", "bands": [{"percent_of_the_conductivity": 0.2, "part_of_the_mean_Hall_coefficient_1e-10_m3_C": 1.57}, {"percent_of_the_conductivity": 46.5, "part_of_the_mean_Hall_coefficient_1e-10_m3_C": 40.1}, {"percent_of_the_conductivity": 53.3, "part_of_the_mean_Hall_coefficient_1e-10_m3_C": -62.5}]}, "magnetoresistance": {"about": "The rise of the resistivity in a field, in % and to no finer than 0.001, for equal paths. It depends only on the field times the path. A mean is over fields and currents along x, y and z. These values have no lab check. In r²SCAN the program warned that the magnetoresistance hadn't converged for some directions of the field.", "transverse_mean": {"r²SCAN": {"100 T nm": 1.6, "1000 T nm": 91.0}, "PBEsol": {"100 T nm": 1.7, "1000 T nm": 67.0}, "LAK": {"100 T nm": 1.5, "1000 T nm": 99.0}, "HSE06": {"100 T nm": 1.9, "1000 T nm": 130.0}, "r²SCAN with spin–orbit coupling": {"100 T nm": 1.9, "1000 T nm": 87.0}}, "longitudinal_mean": {"r²SCAN": {"100 T nm": 0.098, "1000 T nm": 2.7}, "PBEsol": {"100 T nm": 0.13, "1000 T nm": 2.7}, "LAK": {"100 T nm": 0.1, "1000 T nm": 2.8}, "HSE06": {"100 T nm": 0.11, "1000 T nm": 2.7}, "r²SCAN with spin–orbit coupling": {"100 T nm": 0.11, "1000 T nm": 2.7}}, "in_r²SCAN_at_100_T_nm": {"field along x": {"current along x": 0.11, "current along y": 0.86, "current along z": 1.4}, "field along y": {"current along x": 0.87, "current along y": 0.11, "current along z": 1.4}, "field along z": {"current along x": 2.4, "current along y": 2.4, "current along z": 0.069}}}, "Fermi_surface": {"r²SCAN": {"rho_lambda_1e-16_ohm_m2": {"along a": 77.8, "along c": 188.0, "mean": 96.7}, "mean_speed_1e5_m_s": 4.83, "ballistic_conductance_1e15_S_m2": {"(0001)": 0.0489, "(10-10)": 0.0878, "(11-20)": 0.0884, "(10-11)": 0.0841}}, "PBEsol": {"rho_lambda_1e-16_ohm_m2": {"along a": 54.7, "along c": 139.0, "mean": 68.6}, "mean_speed_1e5_m_s": 4.72, "ballistic_conductance_1e15_S_m2": {"(0001)": 0.0657, "(10-10)": 0.124, "(11-20)": 0.125, "(10-11)": 0.119}}, "LAK": {"rho_lambda_1e-16_ohm_m2": {"along a": 84.5, "along c": 203.0, "mean": 105.0}, "mean_speed_1e5_m_s": 4.84, "ballistic_conductance_1e15_S_m2": {"(0001)": 0.0454, "(10-10)": 0.081, "(11-20)": 0.0814, "(10-11)": 0.0776}}, "HSE06": {"rho_lambda_1e-16_ohm_m2": {"along a": 113.0, "along c": 274.0, "mean": 141.0}, "mean_speed_1e5_m_s": 4.82, "ballistic_conductance_1e15_S_m2": {"(0001)": 0.0339, "(10-10)": 0.0603, "(11-20)": 0.0607, "(10-11)": 0.0577}}, "r²SCAN with spin–orbit coupling": {"rho_lambda_1e-16_ohm_m2": {"along a": 77.3, "along c": 194.0, "mean": 96.7}, "mean_speed_1e5_m_s": 4.5, "ballistic_conductance_1e15_S_m2": {"(0001)": 0.0495, "(10-10)": 0.0885, "(11-20)": 0.0889, "(10-11)": 0.0844}}}, "at_0_K": {"Hall_coefficient_1e-10_m3_C": {"r²SCAN": {"equal_mean_free_paths": {"field along a": -41.7, "field along c": 15.2, "mean": -22.7}, "equal_relaxation_times": {"field along a": 27.6, "field along c": 165.0, "mean": 73.4}}, "PBEsol": {"equal_mean_free_paths": {"field along a": -26.4, "field along c": 9.2, "mean": -14.6}, "equal_relaxation_times": {"field along a": 10.9, "field along c": 105.0, "mean": 42.4}}, "LAK": {"equal_mean_free_paths": {"field along a": -45.7, "field along c": 15.5, "mean": -25.3}, "equal_relaxation_times": {"field along a": 37.2, "field along c": 174.0, "mean": 82.7}}, "HSE06": {"equal_mean_free_paths": {"field along a": -65.7, "field along c": 18.4, "mean": -37.7}, "equal_relaxation_times": {"field along a": 78.5, "field along c": 276.0, "mean": 144.0}}, "r²SCAN with spin–orbit coupling": {"equal_mean_free_paths": {"field along a": -45.4, "field along c": 12.3, "mean": -26.1}, "equal_relaxation_times": {"field along a": 23.0, "field along c": 121.0, "mean": 55.8}}}, "largest_change_of_a_component_with_finer_meshes_and_sheets_in_r²SCAN": {"equal_mean_free_paths": {"1e-10_m3_C": 0.2, "percent_of_the_largest_component": 0.5}, "equal_relaxation_times": {"1e-10_m3_C": 0.37, "percent_of_the_largest_component": 0.2}}}, "copper_calculated_likewise": {"Hall_coefficient_at_295_K_1e-10_m3_C": {"with_the_phonons'_scattering": {"r²SCAN": -0.399, "PBEsol": -0.389, "RPBE": -0.477}, "equal_mean_free_paths": {"r²SCAN": -0.357, "PBEsol": -0.358, "LAK": -0.35, "HSE06": -0.375}, "equal_relaxation_times": {"r²SCAN": -0.452, "PBEsol": -0.453, "LAK": -0.444, "HSE06": -0.472}}, "transverse_magnetoresistance_at_100_T_nm_percent": {"r²SCAN": 0.027, "PBEsol": 0.027, "LAK": 0.027, "HSE06": 0.028}}, "structure_in_r²SCAN": {"conventional_cell": {"lengths_A": [4.6918, 4.6918, 9.9851], "angles_deg": [90.0, 90.0, 120.0]}, "primitive_vectors_A": [[4.6918, 0.0, 0.0], [-2.3459, 4.0632, 0.0], [0.0, 0.0, 9.9851]], "fractional_sites": [["Ba", 0.0, 0.0, 0.0], ["Ba", 0.0, 0.0, 0.5], ["Zn", 0.3333, 0.6667, 0.25], ["Zn", 0.6667, 0.3333, 0.75], ["Sn", 0.3333, 0.6667, 0.75], ["Sn", 0.6667, 0.3333, 0.25]]}, "notes_on_the_results": {"doubts": ["The mean Hall coefficient's sign depends on the scattering: r²SCAN's for equal paths is the opposite of that for equal times, and so may be wrong.", "In r²SCAN its bands' parts of the mean Hall coefficient for equal paths nearly cancel, so unequal scattering could change even its sign.", "In r²SCAN its ρλ differs 2.4-fold between directions, so a polycrystal's Hall coefficient can lie far from this mean."]}, "run_times": ["r²SCAN relaxation of the crystal, with a search for lower electronic states, in our DFT code (6 atoms): 32 s on 32 vCPUs (AMD EPYC).", "r²SCAN Fermi sheets at 295 K, with their orbits in a magnetic field, in our DFT code (6 atoms): 265 s on 16 vCPUs (Intel Xeon).", "r²SCAN Fermi sheets at 0 K, with their orbits in a magnetic field, in our DFT code, 2 runs (6 atoms): 9 to 35 s each on 16 vCPUs (AMD EPYC, Intel Xeon).", "PBEsol Fermi sheets at 295 K, with their orbits in a magnetic field, in our DFT code (6 atoms): 149 s on 16 vCPUs (Intel Xeon).", "PBEsol Fermi sheets at 0 K, with their orbits in a magnetic field, in our DFT code (6 atoms): 22 s on 16 vCPUs (AMD EPYC 9755).", "LAK Fermi sheets at 295 K, with their orbits in a magnetic field, in our DFT code (6 atoms): 82 s on 16 vCPUs (Intel Xeon).", "LAK Fermi sheets at 0 K, with their orbits in a magnetic field, in our DFT code (6 atoms): 19 s on 16 vCPUs (Intel Xeon).", "HSE06 Fermi sheets at 295 K, with their orbits in a magnetic field, in our DFT code (6 atoms): 37 s on 16 vCPUs (AMD EPYC).", "HSE06 Fermi sheets at 0 K, with their orbits in a magnetic field, in our DFT code (6 atoms): 65 s on 16 vCPUs (Intel Xeon).", "r²SCAN with spin–orbit coupling Fermi sheets at 295 K, with their orbits in a magnetic field, in our DFT code (6 atoms): 224 s on 16 vCPUs (Intel Xeon).", "r²SCAN with spin–orbit coupling Fermi sheets at 0 K, with their orbits in a magnetic field, in our DFT code (6 atoms): 40 s on 16 vCPUs (AMD EPYC)."]}